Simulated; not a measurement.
{"material": "Ba₀.₅Sr₀.₅ZrO₃/Sr₀.₅Pb₀.₅ZrO₃ on PbHfO₃(001)", "family": "junctions of perovskite oxides", "design": {"substrate": "PbHfO3", "face": "001", "first": "Ba0.5Sr0.5ZrO3", "second": "Sr0.5Pb0.5ZrO3"}, "junction": "Ba₀.₅Sr₀.₅ZrO₃/Sr₀.₅Pb₀.₅ZrO₃ on PbHfO₃(001)", "structure": "perovskite", "substrate": "PbHfO₃", "face": "(001)", "method": {"program": "dft", "version": "0.2.0 for most permittivities and relaxations of superlattices", "settings": "PAW at 520 eV. Each layer is relaxed in r²SCAN as a strained bulk crystal. Its band edges are those of a dielectric-dependent hybrid, which is PBE0 with its share of exact exchange set once to the inverse of the layer's electronic permittivity in r²SCAN. r²SCAN adds the shifts from a finer k-mesh and from spin–orbit coupling. The potentials at the atoms of an r²SCAN superlattice line up the two layers, whose middles are held while the interfaces relax, and the barriers are the mean of its two interfaces'."}, "check_against_measurements": {"summary": "The barrier for holes was compared with five measured junctions (Schafranek et al., 2011; Treske et al., 2015; Baniecki et al., 2017; Kim et al., 2019; Hoffmann et al., 2026), which are too few for a verdict. Two of the five are photoemission values that their authors think 0.3 and 0.4 eV too small, and two more junctions were left out since laboratories disagree. Its mean error was 0.58 eV in a value, more than the measured values' mean size of 0.34 eV, and 0.43 eV in a change between two junctions, which beats predicting no change (0.73 eV) only through one of the five. Two barriers calculated as 1.1 eV were measured as 0.16 and 0.30 eV, and one calculated as −0.54 eV as 0.15 eV. HSE06, which hadn't been chosen beforehand, did better on the same five, with 0.37 eV in a value and 0.16 eV in a change. The barrier for electrons did worse than predicting no change, with a mean error of 1.2 eV on six junctions, whose values were derived from valence offsets and gaps, or from tunnelling fits that their authors call underestimates (Kim et al., 2017 and 2019; Cho et al., 2021). Alloys and the gaps are unchecked.", "properties": {"barrier for holes": {"bar": "missed, with too few cases, an error in a change of 0.43 eV, against a bar of 0.35 and 0.73 for predicting no change, and an error in a value of 0.58 eV, against a bar of 0.17", "least_change_taken_as_resolved": "0.75 eV"}}, "failed": {"barrier for electrons": "an error in a change of 0.83 eV, against a bar of 0.13 and 0.27 for predicting no change"}}, "warnings": "An alloy is one small ordered cell, the interfaces are undoped, and the atoms don't vibrate. Whether a layer could be grown, or would relax its strain, separate or take another structure, is untested. Each bulk layer keeps a centre of inversion, so a ferroelectric is calculated unpolarised. The superlattice's free planes can polarise. In five junctions with a titanate, barring their moves in the plane changed the r²SCAN line-up by up to 0.05 eV. Relaxed in the DFT code's r²SCAN, eleven alloys' lattice constants lay from 0.1% below to 0.8% above the interpolated ones, so an alloy's strains can be out by that much. Two B cations in equal amounts are in rock-salt order, whose gap may be far from a random alloy's. The layers share an AO plane at one interface and a BO₂ plane at the other, and the barriers are the mean of the two. Those planes leave no charge even where the cations' valences differ, so any electron gas is left out.", "definitions": "The barrier for electrons is the second layer's conduction edge less the first's, and that for holes is the first's valence edge less the second's. Of the four methods, the last is the result, and the only one that the check against measurements speaks of. The substrate only sets the lattice in the plane. Strain is positive under tension, against a lattice that in an alloy is interpolated linearly between calculated ones.", "barriers_from_the_first_layer_into_the_second_eV": {"r²SCAN": {"electrons": 0.275, "holes": -0.82}, "HSE06": {"electrons": 0.31, "holes": -1.093}, "dielectric-dependent hybrid": {"electrons": 0.205, "holes": -1.229}, "that hybrid with spin–orbit coupling": {"electrons": 0.038, "holes": -1.236}}, "calculated_alignment": "between straddling and staggered, as one barrier is under 0.1 eV", "layers": [{"material": "Ba₀.₅Sr₀.₅ZrO₃", "is_an_ordered_model_of_an_alloy": true, "strains_along_the_cell_vectors_in_the_plane_percent": [-1.12, -1.12], "principal_strains_in_the_plane_percent": [-1.12, -1.12], "strain_along_the_growth_percent": 0.93, "mean_bonds_A": {"Zr–O": 2.095}, "mean_B_O_B_angles_degrees": {"in the plane": 162.1, "across the plane": 164.0}, "electronic_permittivity_r2scan": 4.37, "share_of_exact_exchange": 0.229, "orbitals_of_the_edges_r2scan": {"valence": {"O 2p": 0.996}, "conduction": {"O 2p": 0.02, "Zr 4d": 0.98}}, "gap_eV": {"r²SCAN": 3.951, "HSE06": 4.932, "dielectric-dependent hybrid": 5.493, "that hybrid with spin–orbit coupling": 5.488}, "structure_before_relaxing_A": {"symbols": ["O", "O", "O", "O", "O", "O", "O", "O", "O", "O", "O", "O", "Zr", "Zr", "Zr", "Zr", "Ba", "Sr", "Ba", "Sr"], "cell": [[5.814, 0.0, 0.0], [0.0, 5.814, 0.0], [0.0, 0.0, 8.371507]], "positions": [[1.30815, 1.59885, -0.209302], [4.21515, 1.30815, 0.209302], [1.59885, 4.50585, -0.209302], [4.50585, 4.21515, 0.209302], [0.29068, 0.0, 2.092877], [2.61632, 2.907, 2.092877], [1.30815, 1.59885, 4.395056], [4.21515, 1.30815, 3.976451], [1.59885, 4.50585, 4.395056], [4.50585, 4.21515, 3.976451], [-0.29068, 0.0, 6.27863], [3.19768, 2.907, 6.27863], [0.0, 0.0, 0.0], [2.907, 2.907, 0.0], [0.0, 0.0, 4.185753], [2.907, 2.907, 4.185753], [2.907, 0.0, 2.092877], [0.0, 2.907, 2.092877], [2.907, 0.0, 6.27863], [0.0, 2.907, 6.27863]]}, "structure_after_relaxing_A": {"symbols": ["O", "O", "O", "O", "O", "O", "O", "O", "O", "O", "O", "O", "Zr", "Zr", "Zr", "Zr", "Ba", "Sr", "Ba", "Sr"], "cell": [[5.814, 0.0, 0.0], [0.0, 5.814, 0.0], [0.0, 0.0, 8.392137]], "positions": [[1.254642, 1.652359, 8.098737], [4.190115, 1.283088, 0.000188], [1.623885, 4.530912, 8.391948], [4.559358, 4.161641, 0.2934], [0.158783, 0.248883, 2.098034], [2.657566, 2.748286, 2.098034], [1.254642, 1.652359, 4.489468], [4.190115, 1.283088, 4.19588], [1.623885, 4.530912, 4.196257], [4.559358, 4.161641, 3.902669], [5.655217, -0.248883, 6.294102], [3.156434, 3.065714, 6.294102], [0.0, -0.0, 0.0], [2.907, 2.907, 0.0], [0.0, -0.0, 4.196068], [2.907, 2.907, 4.196068], [2.953132, -0.046849, 2.098034], [0.053966, 2.852959, 2.098034], [2.860868, 0.046849, 6.294102], [-0.053966, 2.961041, 6.294102]]}}, {"material": "Sr₀.₅Pb₀.₅ZrO₃", "is_an_ordered_model_of_an_alloy": true, "strains_along_the_cell_vectors_in_the_plane_percent": [-0.26, -0.26], "principal_strains_in_the_plane_percent": [-0.26, -0.26], "strain_along_the_growth_percent": 0.18, "mean_bonds_A": {"Zr–O": 2.102}, "mean_B_O_B_angles_degrees": {"in the plane": 156.3, "across the plane": 157.1}, "electronic_permittivity_r2scan": 5.03, "share_of_exact_exchange": 0.199, "orbitals_of_the_edges_r2scan": {"valence": {"O 2p": 0.766, "Pb 6s": 0.226}, "conduction": {"O 2s": 0.007, "O 2p": 0.017, "Zr 4d": 0.918, "Pb 6p": 0.056}}, "gap_eV": {"r²SCAN": 3.406, "HSE06": 4.149, "dielectric-dependent hybrid": 4.469, "that hybrid with spin–orbit coupling": 4.29}, "structure_before_relaxing_A": {"symbols": ["O", "O", "O", "O", "O", "O", "O", "O", "O", "O", "O", "O", "Zr", "Zr", "Zr", "Zr", "Sr", "Pb", "Sr", "Pb"], "cell": [[5.814, 0.0, 0.0], [0.0, 5.814, 0.0], [0.0, 0.0, 8.255753]], "positions": [[1.30815, 1.59885, -0.206405], [4.21515, 1.30815, 0.206405], [1.59885, 4.50585, -0.206405], [4.50585, 4.21515, 0.206405], [0.290684, 0.0, 2.063938], [2.616316, 2.907, 2.063938], [1.30815, 1.59885, 4.334282], [4.21515, 1.30815, 3.921472], [1.59885, 4.50585, 4.334282], [4.50585, 4.21515, 3.921472], [-0.290684, 0.0, 6.191815], [3.197684, 2.907, 6.191815], [0.0, 0.0, 0.0], [2.907, 2.907, 0.0], [0.0, 0.0, 4.127877], [2.907, 2.907, 4.127877], [2.907, 0.0, 2.063938], [0.0, 2.907, 2.063938], [2.907, 0.0, 6.191815], [0.0, 2.907, 6.191815]]}, "structure_after_relaxing_A": {"symbols": ["O", "O", "O", "O", "O", "O", "O", "O", "O", "O", "O", "O", "Zr", "Zr", "Zr", "Zr", "Sr", "Pb", "Sr", "Pb"], "cell": [[5.814, 0.0, 0.0], [0.0, 5.814, 0.0], [0.0, 0.0, 8.257716]], "positions": [[1.26852, 1.640359, 7.906318], [4.128564, 1.224382, 0.26912], [1.685436, 4.589618, 7.988596], [4.54548, 4.173641, 0.351398], [0.413203, 0.081642, 2.064429], [2.495987, 2.970944, 2.064429], [1.26852, 1.640359, 4.480256], [4.128564, 1.224382, 3.859738], [1.685436, 4.589618, 4.397978], [4.54548, 4.173641, 3.77746], [5.400797, -0.081642, 6.193287], [3.318013, 2.843056, 6.193287], [-0.0, -0.0, 0.0], [2.907, 2.907, 0.0], [-0.0, -0.0, 4.128858], [2.907, 2.907, 4.128858], [2.935125, -0.15376, 2.064429], [-0.040952, 2.816109, 2.064429], [2.878875, 0.15376, 6.193287], [0.040952, 2.997891, 6.193287]]}}], "superlattice": {"thicknesses_A": {"Ba₀.₅Sr₀.₅ZrO₃": 23.1, "Sr₀.₅Pb₀.₅ZrO₃": 26.8}, "atoms_held": [1, 3, 6, 8, 11, 14, 17, 20, 23, 26, 29, 31, 34, 36, 39, 42, 45, 48, 51, 53, 56, 59, 63, 66, 70, 73, 76, 79, 82, 85, 89, 92, 95, 98, 102, 105, 108, 111, 115, 118], "structure_before_relaxing_A": {"symbols": ["O", "O", "O", "O", "O", "O", "O", "O", "O", "O", "O", "O", "O", "O", "O", "O", "O", "O", "O", "O", "O", "O", "O", "O", "O", "O", "O", "O", "O", "O", "O", "O", "O", "Zr", "Zr", "Zr", "Zr", "Zr", "Zr", "Zr", "Zr", "Zr", "Zr", "Zr", "Ba", "Ba", "Ba", "Sr", "Sr", "Sr", "Ba", "Ba", "Sr", "Sr", "Sr", "O", "O", "O", "O", "O", "O", "O", "O", "O", "O", "O", "O", "O", "O", "O", "O", "O", "O", "O", "O", "O", "O", "O", "O", "O", "O", "O", "O", "O", "O", "O", "O", "O", "O", "O", "O", "O", "O", "O", "Zr", "Zr", "Zr", "Zr", "Zr", "Zr", "Zr", "Zr", "Zr", "Zr", "Zr", "Zr", "Zr", "Sr", "Sr", "Sr", "Pb", "Pb", "Pb", "Sr", "Sr", "Sr", "Sr", "Pb", "Pb", "Pb"], "cell": [[5.814, 0.0, 0.0], [0.0, 5.814, 0.0], [0.0, 0.0, 49.915954]], "positions": [[1.254642, 1.652359, 49.622554], [1.254642, 1.652359, 8.098737], [1.254642, 1.652359, 16.490874], [4.190115, 1.283088, 8.392325], [4.190115, 1.283088, 16.784462], [1.623885, 4.530912, 49.915765], [1.623885, 4.530912, 8.391948], [1.623885, 4.530912, 16.784085], [4.559358, 4.161641, 8.685537], [4.559358, 4.161641, 17.077674], [0.158783, 0.248883, 2.098034], [0.158783, 0.248883, 10.490171], [0.158783, 0.248883, 18.882308], [2.657566, 2.748286, 2.098034], [2.657566, 2.748286, 10.490171], [2.657566, 2.748286, 18.882308], [1.254642, 1.652359, 4.489468], [1.254642, 1.652359, 12.881605], [1.254642, 1.652359, 21.273742], [4.190115, 1.283088, 4.19588], [4.190115, 1.283088, 12.588017], [4.190115, 1.283088, 20.980154], [1.623885, 4.530912, 4.196257], [1.623885, 4.530912, 12.588394], [1.623885, 4.530912, 20.980531], [4.559358, 4.161641, 3.902669], [4.559358, 4.161641, 12.294806], [4.559358, 4.161641, 20.686943], [5.655217, 5.565117, 6.294102], [5.655217, 5.565117, 14.686239], [3.156434, 3.065714, 6.294102], [3.156434, 3.065714, 14.686239], [3.156434, 3.065714, 23.078376], [0.0, 0.0, 0.0], [0.0, 0.0, 8.392137], [0.0, 0.0, 16.784274], [2.907, 2.907, 8.392137], [2.907, 2.907, 16.784274], [0.0, 0.0, 4.196068], [0.0, 0.0, 12.588205], [0.0, 0.0, 20.980342], [2.907, 2.907, 4.196068], [2.907, 2.907, 12.588205], [2.907, 2.907, 20.980342], [2.953132, 5.767151, 2.098034], [2.953132, 5.767151, 10.490171], [2.953132, 5.767151, 18.882308], [0.053966, 2.852959, 2.098034], [0.053966, 2.852959, 10.490171], [0.053966, 2.852959, 18.882308], [2.860868, 0.046849, 6.294102], [2.860868, 0.046849, 14.686239], [5.760034, 2.961041, 6.294102], [5.760034, 2.961041, 14.686239], [5.760034, 2.961041, 23.078376], [1.26852, 1.640359, 24.791408], [1.26852, 1.640359, 33.049124], [1.26852, 1.640359, 41.30684], [4.128564, 1.224382, 25.411926], [4.128564, 1.224382, 33.669642], [4.128564, 1.224382, 41.927358], [4.128564, 1.224382, 0.26912], [1.685436, 4.589618, 24.873686], [1.685436, 4.589618, 33.131402], [1.685436, 4.589618, 41.389118], [4.54548, 4.173641, 25.494204], [4.54548, 4.173641, 33.75192], [4.54548, 4.173641, 42.009636], [4.54548, 4.173641, 0.351398], [0.413203, 0.081642, 27.207235], [0.413203, 0.081642, 35.464951], [0.413203, 0.081642, 43.722667], [2.495987, 2.970944, 27.207235], [2.495987, 2.970944, 35.464951], [2.495987, 2.970944, 43.722667], [1.26852, 1.640359, 29.623062], [1.26852, 1.640359, 37.880778], [1.26852, 1.640359, 46.138494], [4.128564, 1.224382, 29.002544], [4.128564, 1.224382, 37.26026], [4.128564, 1.224382, 45.517976], [1.685436, 4.589618, 29.540784], [1.685436, 4.589618, 37.7985], [1.685436, 4.589618, 46.056216], [4.54548, 4.173641, 28.920266], [4.54548, 4.173641, 37.177982], [4.54548, 4.173641, 45.435698], [5.400797, 5.732358, 23.078377], [5.400797, 5.732358, 31.336093], [5.400797, 5.732358, 39.593809], [5.400797, 5.732358, 47.851525], [3.318013, 2.843056, 31.336093], [3.318013, 2.843056, 39.593809], [3.318013, 2.843056, 47.851525], [0.0, 0.0, 25.142806], [0.0, 0.0, 33.400522], [0.0, 0.0, 41.658238], [2.907, 2.907, 25.142806], [2.907, 2.907, 33.400522], [2.907, 2.907, 41.658238], [2.907, 2.907, 0.0], [0.0, 0.0, 29.271664], [0.0, 0.0, 37.52938], [0.0, 0.0, 45.787096], [2.907, 2.907, 29.271664], [2.907, 2.907, 37.52938], [2.907, 2.907, 45.787096], [2.935125, 5.66024, 27.207235], [2.935125, 5.66024, 35.464951], [2.935125, 5.66024, 43.722667], [5.773048, 2.816109, 27.207235], [5.773048, 2.816109, 35.464951], [5.773048, 2.816109, 43.722667], [2.878875, 0.15376, 23.078377], [2.878875, 0.15376, 31.336093], [2.878875, 0.15376, 39.593809], [2.878875, 0.15376, 47.851525], [0.040952, 2.997891, 31.336093], [0.040952, 2.997891, 39.593809], [0.040952, 2.997891, 47.851525]]}, "structure_after_relaxing_A": {"symbols": ["O", "O", "O", "O", "O", "O", "O", "O", "O", "O", "O", "O", "O", "O", "O", "O", "O", "O", "O", "O", "O", "O", "O", "O", "O", "O", "O", "O", "O", "O", "O", "O", "O", "Zr", "Zr", "Zr", "Zr", "Zr", "Zr", "Zr", "Zr", "Zr", "Zr", "Zr", "Ba", "Ba", "Ba", "Sr", "Sr", "Sr", "Ba", "Ba", "Sr", "Sr", "Sr", "O", "O", "O", "O", "O", "O", "O", "O", "O", "O", "O", "O", "O", "O", "O", "O", "O", "O", "O", "O", "O", "O", "O", "O", "O", "O", "O", "O", "O", "O", "O", "O", "O", "O", "O", "O", "O", "O", "O", "Zr", "Zr", "Zr", "Zr", "Zr", "Zr", "Zr", "Zr", "Zr", "Zr", "Zr", "Zr", "Zr", "Sr", "Sr", "Sr", "Pb", "Pb", "Pb", "Sr", "Sr", "Sr", "Sr", "Pb", "Pb", "Pb"], "cell": [[5.814, 0.0, 0.0], [0.0, 5.814, 0.0], [0.0, 0.0, 49.915954]], "positions": [[1.283095, 1.640635, 49.648057], [1.254642, 1.652359, 8.098737], [1.252048, 1.648808, 16.497965], [4.190115, 1.283088, 8.392325], [4.19822, 1.292197, 16.846217], [1.701141, 4.595508, 49.718209], [1.623885, 4.530912, 8.391948], [1.625415, 4.532847, 16.738941], [4.559358, 4.161641, 8.685537], [4.553522, 4.159881, 17.071663], [0.216502, 0.186774, 2.101153], [0.158783, 0.248883, 10.490171], [0.216852, 0.188371, 18.890763], [2.592258, 2.824188, 2.098383], [2.657566, 2.748286, 10.490171], [2.601419, 2.826912, 18.894344], [1.255542, 1.640485, 4.489093], [1.254642, 1.652359, 12.881605], [1.280179, 1.644569, 21.287353], [4.203911, 1.297892, 4.129984], [4.190115, 1.283088, 12.588017], [4.172442, 1.251398, 20.870761], [1.615257, 4.522662, 4.264295], [1.623885, 4.530912, 12.588394], [1.669357, 4.563301, 21.231338], [4.545487, 4.162611, 3.916825], [4.559358, 4.161641, 12.294806], [4.613149, 4.126322, 20.666777], [5.63442, 5.578817, 6.296945], [5.655217, 5.565117, 14.686239], [3.166795, 3.042779, 6.294595], [3.156434, 3.065714, 14.686239], [3.311723, 2.890621, 23.056317], [-0.003991, -0.007743, -0.006324], [0.0, 0.0, 8.392137], [0.000365, -0.016053, 16.790865], [2.907, 2.907, 8.392137], [2.893323, 2.907391, 16.789906], [-0.003014, -0.018824, 4.195955], [0.0, 0.0, 12.588205], [0.00291, 0.015993, 21.002311], [2.892136, 2.904679, 4.199326], [2.907, 2.907, 12.588205], [2.93664, 2.918761, 20.99691], [2.937994, 5.753051, 2.097778], [2.953132, 5.767151, 10.490171], [2.944404, 5.751387, 18.898784], [0.014161, 2.788313, 2.143283], [0.053966, 2.852959, 10.490171], [0.019655, 2.805805, 18.856719], [2.8642, 0.049514, 6.295034], [2.860868, 0.046849, 14.686239], [5.76254, 2.962671, 6.296451], [5.760034, 2.961041, 14.686239], [5.845766, 3.079429, 23.026035], [1.264577, 1.633878, 24.743492], [1.26852, 1.640359, 33.049124], [1.271429, 1.636728, 41.300908], [4.09746, 1.185102, 25.338007], [4.128564, 1.224382, 33.669642], [4.127766, 1.222759, 41.924622], [4.175412, 1.25678, 0.126881], [1.650923, 4.552462, 24.818666], [1.685436, 4.589618, 33.131402], [1.683825, 4.58698, 41.3909], [4.56803, 4.143382, 25.409854], [4.54548, 4.173641, 33.75192], [4.545698, 4.173198, 42.010922], [4.60407, 4.132639, 0.364118], [0.394274, -0.109458, 27.187249], [0.413203, 0.081642, 35.464951], [0.408361, 0.073565, 43.720945], [2.547461, 3.000577, 27.187281], [2.495987, 2.970944, 35.464951], [2.504207, 2.96086, 43.722444], [1.290623, 1.611231, 29.600119], [1.26852, 1.640359, 37.880778], [1.270816, 1.639065, 46.149401], [4.11324, 1.201962, 29.011264], [4.128564, 1.224382, 37.26026], [4.125983, 1.217697, 45.555542], [1.660023, 4.558799, 29.550535], [1.685436, 4.589618, 37.7985], [1.703989, 4.605922, 46.02742], [4.543553, 4.171311, 28.929488], [4.54548, 4.173641, 37.177982], [4.557496, 4.16418, 45.431577], [5.42951, 5.654039, 23.058029], [5.402326, 5.687368, 31.329368], [5.400797, 5.732358, 39.593809], [5.432858, 5.666746, 47.850769], [3.326495, 2.853344, 31.332155], [3.318013, 2.843056, 39.593809], [3.298002, 2.905332, 47.852122], [0.005937, 0.044445, 25.110828], [0.0, 0.0, 33.400522], [-0.000169, 0.004215, 41.656346], [2.897264, 2.906847, 25.106305], [2.907, 2.907, 33.400522], [2.905772, 2.906287, 41.657645], [2.931478, 2.920633, 0.008541], [-0.004059, 0.039515, 29.266954], [0.0, 0.0, 37.52938], [0.00908, 0.000724, 45.78051], [2.906306, 2.907028, 29.263435], [2.907, 2.907, 37.52938], [2.896669, 2.91021, 45.78763], [2.93833, 5.674203, 27.188856], [2.935125, 5.66024, 35.464951], [2.936785, 5.663876, 43.729398], [5.783043, 3.061187, 27.177562], [5.773048, 2.816109, 35.464951], [5.764582, 2.839572, 43.724722], [2.892833, 0.152771, 23.059627], [2.874402, 0.15114, 31.327814], [2.878875, 0.15376, 39.593809], [2.886683, 0.152749, 47.846984], [0.034217, 3.060182, 31.324856], [0.040952, 2.997891, 39.593809], [0.002535, 3.001782, 47.891875]]}}, "run_times": ["r²SCAN relaxation of a strained layer in the DFT code, 4 runs (20 atoms): 38 to 95 s each on 16 vCPUs (AMD EPYC).", "r²SCAN bands and permittivity of a strained layer in the DFT code, 2 runs (20 atoms): 129 to 150 s each on 16 vCPUs (AMD EPYC, Intel Xeon).", "r²SCAN, HSE06, dielectric-dependent hybrid and spin–orbit levels of a strained layer in the DFT code, 2 runs (20 atoms): 182 to 276 s each on 16 vCPUs (AMD EPYC, Intel Xeon).", "r²SCAN relaxation of the superlattice (120 atoms): 310 s on 16 vCPUs (Intel Xeon)."]}